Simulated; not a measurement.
{"formula": "Pu2O2Cl", "space_group": "P-3m1", "property": "band gap", "method": {"name": "HSE06, without phonons or spin–orbit coupling", "program": "dft", "known_error": "We have no test on such magnets, and in our tests on four magnetic dioxides of actinides HSE06 missed the measured gap by 0.3 eV on average."}, "notes": ["Whether the gap is direct is judged in the zone of the magnetic cell, which is twice as large as the crystal's primitive cell and folds its bands.", "HSE06 with spin–orbit coupling isn't set up here for magnets.", "Spin–orbit coupling, which is left out, splits a partly filled f shell, and may change this gap markedly.", "The remaining notes are on the crystal's structure and ground state.", "A partly filled 5f shell has several states in r²SCAN, and a calculation can end in one that is up to 0.1 eV per atom above the lowest, with another gap and another ranking of the magnetic orders. In our tests, r²SCAN's volumes for metals with moments on plutonium ran from 6% too small to 10% too large.", "The ground state's moments on plutonium are the spins alone, without the orbital moments that spin–orbit coupling brings. The real moments on plutonium, and their order, may be quite different, and in many such metals they vanish.", "DFT can miss strong correlation in the 5f bands of plutonium, so the real states at the Fermi level may be quite different.", "Without a U, r²SCAN can turn an insulating oxide or halide with moments into a metal.", "r²SCAN can give a metal moments that are too large, or that the real one lacks, and can choose the wrong order."], "caution": "Some of these results are doubtful; see the notes after them.", "values": {"band_gap_eV": 0.23, "gap_type": "indirect", "least_direct_gap_eV": 1.0, "band_gap_with_spin_orbit_eV": null}, "structure": {"cell": {"a": 3.953, "c": 7.052}, "sites": [["Pu", "2d", "1/3", "2/3", 0.3051], ["O", "2d", "1/3", "2/3", 0.6377], ["Cl", "1a", 0, 0, 0]], "relaxed_in": "r²SCAN", "starting_structure": "a calculated one from the Open Quantum Materials Database"}, "ground_state": {"method": "r²SCAN", "program": "dft", "energy_above_hull_meV_per_atom": 0, "band_gap_eV": 0.0, "band_gap_with_spin_orbit_eV": 0.0, "magnetic_order": "antiferromagnetic"}, "notes_on_the_results": {"notes": ["HSE06's state is the lower of two that were found with the d or f orbitals filled differently, by 123 meV per atom.", "The remaining notes are on the crystal's structure and ground state.", "Spin–orbit coupling takes the ground state's density of states at the Fermi level from 0.55 to 0.90 per eV per atom. So large a change may come from a sharp peak, and is then unreliable."]}, "run_times": {"this_property": ["HSE06 single point with band energies, 2 runs (10 atoms, 98 k-points, bands at 6 k-points, spin-polarised): 4.2 to 4.5 min each on 16 vCPUs (Intel Xeon).", "PBEsol+U single point, 2 runs (10 atoms, 16 k-points, spin-polarised): 5 to 6 s each on 4 vCPUs (AMD EPYC).", "PBEsol+U search for the lowest filling of the orbitals (10 atoms, 16 k-points, spin-polarised, light settings): 16 s on 4 vCPUs (AMD EPYC).", "Together these used 2.4 vCPU-hours."]}}